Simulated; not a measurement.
{"series": "Responses to fields and strains: AlN with n Sr on cation sites and n Si on cation sites, in a cell of 48 formula units, stress-free", "what_changes": "the number n", "about": "These values are gathered from the members' own records, and the series may have further members that aren't given here. A pair of members is compared in the methods that have both. The methods disagree on it if two put it in opposite orders, each by more than any stated margin, and it's otherwise too close to tell if one is within that margin. Signs are counted likewise. A percentage is null where the mean size is within the margin. Agreement between methods doesn't show that they're right.", "quantities": [{"quantity": "the wurtzite phase's static permittivity along c", "methods_and_checks": ["DFT, for one domain at 0 K, from structures that the learned potential PET-MAD proposed. Each functional has its own relaxations. Against measurements, the static permittivity of stress-free cells in r²SCAN+rVV10 had errors of −35 to +15% (9 values) in AlN and its alloys."], "members": [{"member": "n = 0 (Al48N48)", "r²SCAN+rVV10": 9.15, "r²SCAN": 9.17, "PBEsol": 9.79, "LDA": 9.53, "HSE06": 9.15}, {"member": "n = 2 (Al44Sr2Si2N48)", "r²SCAN+rVV10": 10.31, "r²SCAN": 10.35, "PBEsol": 10.9, "LDA": 10.66, "HSE06": 10.21}, {"member": "n = 4 (Al40Sr4Si4N48)", "r²SCAN+rVV10": 10.84, "r²SCAN": 10.96, "PBEsol": 11.45, "LDA": 11.18, "HSE06": 10.77}, {"member": "n = 6 (Al36Sr6Si6N48)", "r²SCAN+rVV10": 10.23, "r²SCAN": 10.3, "PBEsol": 11.01, "LDA": 10.72, "HSE06": 10.22}, {"member": "n = 8 (Al32Sr8Si8N48)", "note": "No value in r²SCAN+rVV10. It had 1 of its 24 columns turn over."}, {"member": "n = 12 (Al24Sr12Si12N48)", "note": "No value in r²SCAN+rVV10. It had 1 of its 24 columns turn over."}], "agreement": {"margin": 0.05, "all methods": {"on_each_member's_sign": {"agree": 4, "disagree": 0}, "on_each_pair's_order": {"agree": 5, "disagree": 1}}, "r²SCAN against r²SCAN+rVV10": {"on_each_member's_sign": {"agree": 4, "disagree": 0}, "on_each_pair's_order": {"agree": 5, "disagree": 0, "too_close_to_tell": 1}, "mean_difference": 0.0625, "mean_absolute_difference_as_percent_of_the_mean_size": 0.6, "mean_absolute_difference_in_changes_between_members_as_percent_of_their_mean_size": 6.4}, "PBEsol against r²SCAN+rVV10": {"on_each_member's_sign": {"agree": 4, "disagree": 0}, "on_each_pair's_order": {"agree": 5, "disagree": 1}, "mean_difference": 0.655, "mean_absolute_difference_as_percent_of_the_mean_size": 6.5, "mean_absolute_difference_in_changes_between_members_as_percent_of_their_mean_size": 11.7}, "LDA against r²SCAN+rVV10": {"on_each_member's_sign": {"agree": 4, "disagree": 0}, "on_each_pair's_order": {"agree": 5, "disagree": 1}, "mean_difference": 0.39, "mean_absolute_difference_as_percent_of_the_mean_size": 3.8, "mean_absolute_difference_in_changes_between_members_as_percent_of_their_mean_size": 9.3}, "HSE06 against r²SCAN+rVV10": {"on_each_member's_sign": {"agree": 4, "disagree": 0}, "on_each_pair's_order": {"agree": 5, "disagree": 0, "too_close_to_tell": 1}, "mean_difference": -0.045, "mean_absolute_difference_as_percent_of_the_mean_size": 0.4, "mean_absolute_difference_in_changes_between_members_as_percent_of_their_mean_size": 7.0}}}, {"quantity": "the wurtzite phase's e33, in C/m²", "methods_and_checks": ["DFT, for one domain at 0 K, from structures that the learned potential PET-MAD proposed. Each functional has its own relaxations. Against measurements, the constants e of stress-free cells in r²SCAN+rVV10 had errors of −13 to +24% (14 values) in AlN and its alloys."], "members": [{"member": "n = 0 (Al48N48)", "r²SCAN+rVV10": 1.51, "r²SCAN": 1.46, "PBEsol": 1.59, "LDA": 1.64, "HSE06": 1.53}, {"member": "n = 2 (Al44Sr2Si2N48)", "r²SCAN+rVV10": 1.5, "r²SCAN": 1.46, "PBEsol": 1.56, "LDA": 1.63, "HSE06": 1.51}, {"member": "n = 4 (Al40Sr4Si4N48)", "r²SCAN+rVV10": 1.26, "r²SCAN": 1.21, "PBEsol": 1.35, "LDA": 1.42, "HSE06": 1.27}, {"member": "n = 6 (Al36Sr6Si6N48)", "r²SCAN+rVV10": 1.06, "r²SCAN": 1.0, "PBEsol": 1.16, "LDA": 1.23, "HSE06": 1.07}, {"member": "n = 8 (Al32Sr8Si8N48)", "note": "No value in r²SCAN+rVV10. It had 1 of its 24 columns turn over."}, {"member": "n = 12 (Al24Sr12Si12N48)", "note": "No value in r²SCAN+rVV10. It had 1 of its 24 columns turn over."}], "agreement": {"margin": 0.015, "all methods": {"on_each_member's_sign": {"agree": 4, "disagree": 0}, "on_each_pair's_order": {"agree": 5, "disagree": 0, "too_close_to_tell": 1}}, "r²SCAN against r²SCAN+rVV10": {"on_each_member's_sign": {"agree": 4, "disagree": 0}, "on_each_pair's_order": {"agree": 5, "disagree": 0, "too_close_to_tell": 1}, "mean_difference": -0.05, "mean_absolute_difference_as_percent_of_the_mean_size": 3.8, "mean_absolute_difference_in_changes_between_members_as_percent_of_their_mean_size": 3.8}, "PBEsol against r²SCAN+rVV10": {"on_each_member's_sign": {"agree": 4, "disagree": 0}, "on_each_pair's_order": {"agree": 5, "disagree": 0, "too_close_to_tell": 1}, "mean_difference": 0.0825, "mean_absolute_difference_as_percent_of_the_mean_size": 6.2, "mean_absolute_difference_in_changes_between_members_as_percent_of_their_mean_size": 8.2}, "LDA against r²SCAN+rVV10": {"on_each_member's_sign": {"agree": 4, "disagree": 0}, "on_each_pair's_order": {"agree": 5, "disagree": 0, "too_close_to_tell": 1}, "mean_difference": 0.147, "mean_absolute_difference_as_percent_of_the_mean_size": 11.1, "mean_absolute_difference_in_changes_between_members_as_percent_of_their_mean_size": 9.4}, "HSE06 against r²SCAN+rVV10": {"on_each_member's_sign": {"agree": 4, "disagree": 0}, "on_each_pair's_order": {"agree": 5, "disagree": 0, "too_close_to_tell": 1}, "mean_difference": 0.0125, "mean_absolute_difference_as_percent_of_the_mean_size": 0.9, "mean_absolute_difference_in_changes_between_members_as_percent_of_their_mean_size": 1.9}}}, {"quantity": "the wurtzite phase's d33 with its plane clamped, in pm/V", "methods_and_checks": ["DFT, for one domain at 0 K, from structures that the learned potential PET-MAD proposed. Each functional has its own relaxations. Against measurements, the constants d of stress-free cells in r²SCAN+rVV10 had errors of −22 to +28% (9 values) in AlN and its alloys."], "members": [{"member": "n = 0 (Al48N48)", "r²SCAN+rVV10": 3.92, "r²SCAN": 3.81, "PBEsol": 4.48, "LDA": 4.43, "HSE06": 4.02}, {"member": "n = 2 (Al44Sr2Si2N48)", "r²SCAN+rVV10": 4.13, "r²SCAN": 4.03, "PBEsol": 4.67, "LDA": 4.65, "HSE06": 4.2}, {"member": "n = 4 (Al40Sr4Si4N48)", "r²SCAN+rVV10": 3.71, "r²SCAN": 3.6, "PBEsol": 4.31, "LDA": 4.3, "HSE06": 3.79}, {"member": "n = 6 (Al36Sr6Si6N48)", "r²SCAN+rVV10": 3.26, "r²SCAN": 3.13, "PBEsol": 3.86, "LDA": 3.87, "HSE06": 3.33}, {"member": "n = 8 (Al32Sr8Si8N48)", "note": "No value in r²SCAN+rVV10. It had 1 of its 24 columns turn over."}, {"member": "n = 12 (Al24Sr12Si12N48)", "note": "No value in r²SCAN+rVV10. It had 1 of its 24 columns turn over."}], "agreement": {"margin": 0.05, "all methods": {"on_each_member's_sign": {"agree": 4, "disagree": 0}, "on_each_pair's_order": {"agree": 6, "disagree": 0}}, "r²SCAN against r²SCAN+rVV10": {"on_each_member's_sign": {"agree": 4, "disagree": 0}, "on_each_pair's_order": {"agree": 6, "disagree": 0}, "mean_difference": -0.112, "mean_absolute_difference_as_percent_of_the_mean_size": 3.0, "mean_absolute_difference_in_changes_between_members_as_percent_of_their_mean_size": 3.2}, "PBEsol against r²SCAN+rVV10": {"on_each_member's_sign": {"agree": 4, "disagree": 0}, "on_each_pair's_order": {"agree": 6, "disagree": 0}, "mean_difference": 0.575, "mean_absolute_difference_as_percent_of_the_mean_size": 15.3, "mean_absolute_difference_in_changes_between_members_as_percent_of_their_mean_size": 7.8}, "LDA against r²SCAN+rVV10": {"on_each_member's_sign": {"agree": 4, "disagree": 0}, "on_each_pair's_order": {"agree": 6, "disagree": 0}, "mean_difference": 0.558, "mean_absolute_difference_as_percent_of_the_mean_size": 14.8, "mean_absolute_difference_in_changes_between_members_as_percent_of_their_mean_size": 13.1}, "HSE06 against r²SCAN+rVV10": {"on_each_member's_sign": {"agree": 4, "disagree": 0}, "on_each_pair's_order": {"agree": 6, "disagree": 0}, "mean_difference": 0.08, "mean_absolute_difference_as_percent_of_the_mean_size": 2.1, "mean_absolute_difference_in_changes_between_members_as_percent_of_their_mean_size": 3.5}}}, {"quantity": "the wurtzite phase's thickness coupling kt², in %", "methods_and_checks": ["DFT, for one domain at 0 K, from structures that the learned potential PET-MAD proposed. Each functional has its own relaxations. Against measurements, the coupling of stress-free cells in r²SCAN+rVV10 had errors of −4 to +94% (7 values) in AlN and its alloys."], "members": [{"member": "n = 0 (Al48N48)", "r²SCAN+rVV10": 6.8, "r²SCAN": 6.4, "PBEsol": 7.6, "LDA": 7.9, "HSE06": 7.1}, {"member": "n = 2 (Al44Sr2Si2N48)", "r²SCAN+rVV10": 6.4, "r²SCAN": 6.0, "PBEsol": 7.0, "LDA": 7.4, "HSE06": 6.6}, {"member": "n = 4 (Al40Sr4Si4N48)", "r²SCAN+rVV10": 4.6, "r²SCAN": 4.3, "PBEsol": 5.4, "LDA": 5.8, "HSE06": 4.8}, {"member": "n = 6 (Al36Sr6Si6N48)", "r²SCAN+rVV10": 3.7, "r²SCAN": 3.3, "PBEsol": 4.4, "LDA": 4.8, "HSE06": 3.8}, {"member": "n = 8 (Al32Sr8Si8N48)", "note": "No value in r²SCAN+rVV10. It had 1 of its 24 columns turn over."}, {"member": "n = 12 (Al24Sr12Si12N48)", "note": "No value in r²SCAN+rVV10. It had 1 of its 24 columns turn over."}], "agreement": {"margin": 0.15, "all methods": {"on_each_member's_sign": {"agree": 4, "disagree": 0}, "on_each_pair's_order": {"agree": 6, "disagree": 0}}, "r²SCAN against r²SCAN+rVV10": {"on_each_member's_sign": {"agree": 4, "disagree": 0}, "on_each_pair's_order": {"agree": 6, "disagree": 0}, "mean_difference": -0.375, "mean_absolute_difference_as_percent_of_the_mean_size": 7.0, "mean_absolute_difference_in_changes_between_members_as_percent_of_their_mean_size": 2.7}, "PBEsol against r²SCAN+rVV10": {"on_each_member's_sign": {"agree": 4, "disagree": 0}, "on_each_pair's_order": {"agree": 6, "disagree": 0}, "mean_difference": 0.725, "mean_absolute_difference_as_percent_of_the_mean_size": 13.5, "mean_absolute_difference_in_changes_between_members_as_percent_of_their_mean_size": 6.3}, "LDA against r²SCAN+rVV10": {"on_each_member's_sign": {"agree": 4, "disagree": 0}, "on_each_pair's_order": {"agree": 6, "disagree": 0}, "mean_difference": 1.1, "mean_absolute_difference_as_percent_of_the_mean_size": 20.5, "mean_absolute_difference_in_changes_between_members_as_percent_of_their_mean_size": 5.4}, "HSE06 against r²SCAN+rVV10": {"on_each_member's_sign": {"agree": 4, "disagree": 0}, "on_each_pair's_order": {"agree": 6, "disagree": 0}, "mean_difference": 0.2, "mean_absolute_difference_as_percent_of_the_mean_size": 3.7, "mean_absolute_difference_in_changes_between_members_as_percent_of_their_mean_size": 5.4}}}, {"quantity": "the wurtzite phase's C33, in GPa", "methods_and_checks": ["DFT, for one domain at 0 K, from structures that the learned potential PET-MAD proposed. Each functional has its own relaxations. Against measurements, the stiffness of stress-free cells in r²SCAN+rVV10 had errors of −16 to +14% (19 values) in AlN and its alloys."], "members": [{"member": "n = 0 (Al48N48)", "r²SCAN+rVV10": 384.0, "r²SCAN": 384.0, "PBEsol": 354.0, "LDA": 371.0, "HSE06": 381.0}, {"member": "n = 2 (Al44Sr2Si2N48)", "r²SCAN+rVV10": 362.0, "r²SCAN": 361.0, "PBEsol": 334.0, "LDA": 350.0, "HSE06": 359.0}, {"member": "n = 4 (Al40Sr4Si4N48)", "r²SCAN+rVV10": 339.0, "r²SCAN": 336.0, "PBEsol": 313.0, "LDA": 329.0, "HSE06": 336.0}, {"member": "n = 6 (Al36Sr6Si6N48)", "r²SCAN+rVV10": 324.0, "r²SCAN": 321.0, "PBEsol": 301.0, "LDA": 317.0, "HSE06": 320.0}, {"member": "n = 8 (Al32Sr8Si8N48)", "note": "No value in r²SCAN+rVV10. It had 1 of its 24 columns turn over."}, {"member": "n = 12 (Al24Sr12Si12N48)", "note": "No value in r²SCAN+rVV10. It had 1 of its 24 columns turn over."}], "agreement": {"margin": 1.5, "all methods": {"on_each_member's_sign": {"agree": 4, "disagree": 0}, "on_each_pair's_order": {"agree": 6, "disagree": 0}}, "r²SCAN against r²SCAN+rVV10": {"on_each_member's_sign": {"agree": 4, "disagree": 0}, "on_each_pair's_order": {"agree": 6, "disagree": 0}, "mean_difference": -1.75, "mean_absolute_difference_as_percent_of_the_mean_size": 0.5, "mean_absolute_difference_in_changes_between_members_as_percent_of_their_mean_size": 5.4}, "PBEsol against r²SCAN+rVV10": {"on_each_member's_sign": {"agree": 4, "disagree": 0}, "on_each_pair's_order": {"agree": 6, "disagree": 0}, "mean_difference": -26.8, "mean_absolute_difference_as_percent_of_the_mean_size": 7.6, "mean_absolute_difference_in_changes_between_members_as_percent_of_their_mean_size": 11.3}, "LDA against r²SCAN+rVV10": {"on_each_member's_sign": {"agree": 4, "disagree": 0}, "on_each_pair's_order": {"agree": 6, "disagree": 0}, "mean_difference": -10.5, "mean_absolute_difference_as_percent_of_the_mean_size": 3.0, "mean_absolute_difference_in_changes_between_members_as_percent_of_their_mean_size": 9.9}, "HSE06 against r²SCAN+rVV10": {"on_each_member's_sign": {"agree": 4, "disagree": 0}, "on_each_pair's_order": {"agree": 6, "disagree": 0}, "mean_difference": -3.25, "mean_absolute_difference_as_percent_of_the_mean_size": 0.9, "mean_absolute_difference_in_changes_between_members_as_percent_of_their_mean_size": 1.5}}}]}